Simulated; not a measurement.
{"what": "The passage of one Fe atom through monolayer 1T-PtSe₂ with no defect.", "series": ["Metals through monolayer 1T-PtSe₂ with no defect (the metal changes)", "Fe through openings in monolayer 1T-PtSe₂ (the opening changes)", "Fe through sheets with no defect (the sheet changes)"], "method": "Plane-wave PAW DFT in our DFT code, with a smooth cutoff about 570 eV, Gaussian smearing of 0.01 eV, a dipole correction and a search for lower electronic states at each minimum and top. Structures, and every value that names no other method, are from r²SCAN+rVV10 on Γ alone, at its own lattice constant. The values of HSE06+rVV10, rev-vdW-DF2, RPBE are single points at those structures, and not their own minima or saddles. HSE06's rVV10 has our DFT code's own fitted damping. RPBE has no dispersion. Each value under energies includes the change that r²SCAN+rVV10 gave on a Γ-centred 3×3 k-mesh. The periodic cell is neutral, with one guest, and the sheet free-standing, with no substrate, metal film or field. Energies are static, with no zero-point or thermal terms, and with collinear spin and no spin–orbit coupling.", "search": "The learned potential PET-MAD-S 1.6 proposed the structures: it dropped the atom on up to ten spots of each face (or of one, where they're alike) and put it at 16 random places in the sheet, all within 2.4 Å of the cell's middle, and relaxed 11 ways through, of which 3 had their minima relaxed in DFT. The minima and tops given here were then relaxed in r²SCAN+rVV10, with every atom free and the cell fixed, the tops by a climbing elastic band. The atom was also dropped on any of the usual sites that those lacked in r²SCAN+rVV10 itself. The path is the lowest over all those hops, which may be joined through copies by symmetry. Hops that looked far lower than the highest weren't climbed. No path was tried on which the atom stays behind in place of one of the sheet's, so a lower route may exist.", "lab_check": "The barriers are unchecked, as we found no measured one for a metal's passage through a known opening. Against related measurements, mostly on supported sheets or bulk crystals, r²SCAN+rVV10 missed two of our marks. Taking a top under the free atom's energy plus 0.3 eV as passable, it gave 4 of 5 reported outcomes (3 of them inferred with DFT's help), but not the only one that was blocked, Au at bilayer silica. For K on graphene it gave a binding 46% (0.46 eV) stronger, and a height just over 7% lower, than those on graphite, against marks of 25% and 7%. It met our marks on 6 bond lengths in graphene's holes (1.2% off on average; 4 are EXAFS fits of N-doped carbon powders) and on adatoms' sites and magnetism (5 of 6 right, but not Co's site).", "known_errors": "The search can miss a lower path or minimum. A second one, with other random starts and twice the effort, moved 5 of 58 random cases' barriers by over 0.1 eV: one down by 0.4 eV (53%), and four up by 8 to 14%. Another learned potential led DFT to a barrier over 0.1 eV lower in 2 of 27 (by 4 to 5%), and to such a deeper minimum in 1 of 28 (by 7% of its binding). Cells about twice as large moved 10 barriers by 0.05 eV on average (1.5% of their mean, but 45% of the smallest), and their binding energies by up to 7%, though the cases that depend most on the k-mesh weren't among them. In 4 cases VASP, on the same structures, differed by up to 0.02 eV in the barrier (at most 8%) and up to 0.13 eV in the binding energy (29% of that one).", "definitions": "A minimum counts if the guest has pulled none of the sheet's atoms from its place, or else only where no other was found. A landing is the lowest such one that an atom dropped from that side relaxed into, which can lie within the sheet, or at which the proposed paths stopped at over 1.8 Å from the middle on that side, if the way from there has the same top. A barrier is the path's top over that landing, so it leaves out the energy to get away again afterwards. The binding energy is the free atom's and the empty sheet's, less that of the deepest minimum that counts, which needn't lie on the path. A height is over the sheet's middle plane, as that lies about the atom. The solid metal is bcc Fe.", "doubts": ["Some of these results are doubtful; see the notes after them."], "empty_sheet": {"cell": "Pt16Se32", "unstrained_lattice_constant_A": 3.684, "faces_are_alike": true, "widest_straight_channel_radius_to_the_nuclei_A": 1.22, "cell_moment_muB": {"r²SCAN+rVV10": 0.0, "HSE06+rVV10": 0.0, "rev-vdW-DF2": 0.0, "RPBE": 0.0}, "highest_filled_and_lowest_empty_level_from_the_upper_vacuum_eV": {"r²SCAN+rVV10": [-5.87, -4.3], "HSE06+rVV10": [-6.06, -4.14]}}, "free_atom_moment_muB": {"r²SCAN+rVV10": 4.0, "HSE06+rVV10": 4.0, "rev-vdW-DF2": 4.0, "RPBE": 4.0}, "outcome": "A trap lies on the path, out of which the atom has to climb about 1.2 eV in r²SCAN+rVV10, more than the barrier from above.", "energies": {"barrier_from_above_eV": {"r²SCAN+rVV10": 0.12, "HSE06+rVV10": 0.05, "rev-vdW-DF2": 0.11, "RPBE": 0.13}, "binding_energy_eV": {"r²SCAN+rVV10": 3.12, "HSE06+rVV10": 2.26, "rev-vdW-DF2": 2.99, "RPBE": 2.41}, "top_over_the_free_atom_eV": {"r²SCAN+rVV10": -2.05, "HSE06+rVV10": -1.44, "rev-vdW-DF2": -2.11, "RPBE": -1.5}, "top_over_the_deepest_minimum_eV": {"r²SCAN+rVV10": 1.07, "HSE06+rVV10": 0.81, "rev-vdW-DF2": 0.88, "RPBE": 0.91}, "deepest_minimum_over_the_solid_metal_eV": {"r²SCAN+rVV10": 1.76}, "top_over_the_solid_metal_eV": {"r²SCAN+rVV10": 2.84}}, "agreement": {"barrier_from_above": "The 4 functionals span 0.08 eV (67% of r²SCAN+rVV10's value), and agree on the sign.", "binding_energy": "The 4 functionals span 0.86 eV (28% of r²SCAN+rVV10's value), and agree on the sign.", "top_over_the_free_atom": "The 4 functionals span 0.67 eV (33% of r²SCAN+rVV10's value), and agree on the sign."}, "landing_from_above": {"height_A": 2.69, "nearest_neighbours_A": {"Se": [2.42, 2.42, 2.42], "Pt": [2.76]}, "guest_hirshfeld_moment_muB": 3.26, "guest_bader_charge_e": 0.66, "largest_move_of_a_sheet_atom_A": 0.16, "cell_moment_muB": {"r²SCAN+rVV10": 4.0, "HSE06+rVV10": 4.0, "rev-vdW-DF2": 4.0, "RPBE": 4.0}, "about_the_moments": "On the finer k-mesh r²SCAN+rVV10 gives the cell 3.77 μB, so these moments, and the splitting of any levels, come partly from the coarser one.", "highest_filled_and_lowest_empty_level_from_the_upper_vacuum_eV": {"r²SCAN+rVV10": [-4.63, -4.37], "HSE06+rVV10": [-4.62, -4.19]}}, "deepest_minimum": {"height_A": -0.87, "nearest_neighbours_A": {"Pt": [2.38], "Se": [2.38, 2.4, 2.4]}, "guest_hirshfeld_moment_muB": 3.71, "guest_bader_charge_e": 1.07, "sheet_bonds_opened": ["Pt–Se from 2.51 to 3.85 Å", "Pt–Se from 2.51 to 3.85 Å", "Pt–Se from 2.51 to 3.65 Å"], "largest_move_of_a_sheet_atom_A": 1.49, "cell_moment_muB": {"r²SCAN+rVV10": 6.0, "HSE06+rVV10": 6.0, "rev-vdW-DF2": 4.0, "RPBE": 4.0}, "highest_filled_and_lowest_empty_level_from_the_upper_vacuum_eV": {"r²SCAN+rVV10": [-5.35, -4.91], "HSE06+rVV10": [-5.63, -4.69]}}, "top_of_the_path": {"height_A": 2.47, "nearest_neighbours_A": {"Se": [2.34, 2.48, 2.5], "Pt": [2.58]}, "guest_hirshfeld_moment_muB": 3.48, "guest_bader_charge_e": 0.72, "largest_move_of_a_sheet_atom_A": 0.32, "cell_moment_muB": {"r²SCAN+rVV10": 4.0, "HSE06+rVV10": 4.0, "rev-vdW-DF2": 2.0, "RPBE": 2.0}, "about_the_moments": "On the finer k-mesh r²SCAN+rVV10 gives the cell 2.0 μB, so these moments, and the splitting of any levels, come partly from the coarser one.", "highest_filled_and_lowest_empty_level_from_the_upper_vacuum_eV": {"r²SCAN+rVV10": [-4.67, -4.49], "HSE06+rVV10": [-4.73, -4.26]}, "energy_of_bending_the_sheet_alone_eV": 0.64}, "path": {"about": "From above to below, in r²SCAN+rVV10, without the finer mesh. Energies count from the landing from above, and the images' include the smearing's entropy.", "steps": [{"minimum_eV": 0.0, "height_A": 2.69, "nearest_neighbours_A": {"Se": [2.42, 2.42, 2.42], "Pt": [2.76]}}, {"hop": "climbed", "top_eV": 0.23, "images_height_A": [2.69, 2.47, 1.99, 1.45, 1.36, 1.32], "images_eV": [0.0, 0.23, -0.19, -0.21, -0.4, -0.24], "images_cell_moment_muB": [4.0, 4.0, 4.0, 4.0, 4.0, 4.0], "its_dips_relaxed": [{"minimum_eV": -0.42, "height_A": 1.36, "nearest_neighbours_A": {"Se": [2.24], "Pt": [2.46, 2.46]}}]}, {"minimum_eV": -0.24, "height_A": 1.32, "nearest_neighbours_A": {"Se": [2.32, 2.37, 2.57, 2.67], "Pt": [2.45, 2.66]}}, {"hop": "climbed", "top_eV": 0.16, "images_height_A": [1.31, 1.16, 0.44, 0.51, 0.15, 0.02], "images_eV": [-0.24, -0.31, -0.55, -0.16, 0.16, 0.15], "images_cell_moment_muB": [4.0, 4.0, 4.0, 4.0, 6.0, 6.0], "its_dips_relaxed": [{"minimum_eV": -0.55, "height_A": 0.45, "nearest_neighbours_A": {"Se": [2.38, 2.38, 2.39, 2.64], "Pt": [2.44]}}]}, {"minimum_eV": 0.15, "height_A": 0.02, "nearest_neighbours_A": {"Se": [2.35, 2.4, 2.49, 2.68], "Pt": [2.45]}}, {"hop": "climbed", "top_eV": 0.16, "images_height_A": [0.02, 0.15, 0.47, 0.42, 0.0, -0.44, -0.65, -0.52, -0.87], "images_eV": [0.15, 0.16, -0.1, 0.01, 0.08, 0.07, -0.12, -0.54, -0.95], "images_cell_moment_muB": [6.0, 6.0, 6.0, 6.0, 6.0, 6.0, 4.0, 4.0, 6.0], "its_dips_relaxed": [{"minimum_eV": -0.55, "height_A": 0.45, "nearest_neighbours_A": {"Se": [2.38, 2.38, 2.39, 2.64], "Pt": [2.44]}}]}, {"minimum_eV": -0.95, "height_A": -0.87, "nearest_neighbours_A": {"Pt": [2.38], "Se": [2.38, 2.4, 2.4]}}, {"hop": "climbed", "top_eV": -0.19, "images_height_A": [-0.87, -0.64, -0.81, -1.06, -1.17, -1.32], "images_eV": [-0.95, -0.73, -0.5, -0.36, -0.19, -0.24], "images_cell_moment_muB": [6.0, 4.0, 4.0, 4.0, 4.0, 4.0]}, {"minimum_eV": -0.24, "height_A": -1.32, "nearest_neighbours_A": {"Se": [2.32, 2.37, 2.56, 2.67], "Pt": [2.45, 2.66]}}, {"hop": "a copy of another by symmetry", "top_eV": 0.23, "images_height_A": [-1.32, -1.36, -1.45, -1.99, -2.47, -2.69], "images_eV": [-0.24, -0.4, -0.21, -0.19, 0.23, 0.0], "images_cell_moment_muB": [4.0, 4.0, 4.0, 4.0, 4.0, 4.0], "its_dips_relaxed": [{"minimum_eV": -0.42, "height_A": -1.36, "nearest_neighbours_A": {"Se": [2.24], "Pt": [2.46, 2.46]}}]}, {"minimum_eV": 0.0, "height_A": -2.69, "nearest_neighbours_A": {"Se": [2.42, 2.42, 2.42], "Pt": [2.76]}}], "higher_paths_tops_eV": [0.33, 0.4]}, "structures": {"about": "Cartesian positions in Å, from r²SCAN+rVV10, of the guest and of 24 of the sheet's atoms about its way.", "cell": [[14.737, 0.0, 0.0], [-7.368, 12.763, 0.0], [0.0, 0.0, 17.0]], "empty": ["Pt -0.92 1.60 0.00", "Se 0.92 0.53 1.33", "Se -0.92 -0.53 -1.33", "Se -0.92 3.72 1.33", "Se -2.76 2.66 -1.33", "Pt 2.76 -4.79 0.00", "Pt 0.92 -1.60 0.00", "Se 2.76 -2.66 1.33", "Se 0.92 -3.72 -1.33", "Pt 2.76 1.60 0.00", "Se 4.61 0.53 1.33", "Se 2.76 -0.53 -1.32", "Se 2.76 3.72 1.33", "Se 0.92 2.66 -1.33", "Pt 4.61 -1.60 0.00", "Se 4.60 -3.72 -1.33", "Se -4.61 -2.66 1.32", "Se -2.76 0.53 1.33", "Se -4.61 -0.53 -1.33", "Pt -0.92 -4.79 0.00", "Se 0.92 -5.85 1.33", "Pt -2.76 -1.60 0.00", "Se -0.92 -2.66 1.33", "Se -2.76 -3.72 -1.33"], "landing_from_above": ["Fe 0.92 -1.59 2.60", "Pt -0.95 1.60 0.01", "Se 0.92 0.47 1.33", "Se -0.98 -0.50 -1.37", "Se -0.93 3.72 1.34", "Se -2.77 2.67 -1.34", "Pt 2.75 -4.81 0.01", "Pt 0.92 -1.60 -0.16", "Se 2.71 -2.63 1.33", "Se 0.92 -3.79 -1.37", "Pt 2.79 1.60 0.01", "Se 4.62 0.54 1.34", "Se 2.82 -0.50 -1.37", "Se 2.77 3.72 1.34", "Se 0.92 2.65 -1.30", "Pt 4.62 -1.57 0.01", "Se 4.60 -3.72 -1.30", "Se -4.61 -2.65 1.34", "Se -2.78 0.54 1.34", "Se -4.62 -0.54 -1.34", "Pt -0.91 -4.81 0.01", "Se 0.92 -5.87 1.34", "Pt -2.78 -1.57 0.01", "Se -0.87 -2.63 1.33", "Se -2.75 -3.72 -1.30"], "deepest_minimum": ["Fe -0.91 1.60 -0.89", "Pt -0.74 1.70 1.48", "Se 1.18 0.27 1.53", "Se -0.91 -0.72 -1.51", "Se -1.02 4.08 1.53", "Se -2.92 2.76 -1.51", "Pt 2.75 -4.79 -0.08", "Pt 0.94 -1.64 -0.06", "Se 2.76 -2.69 1.27", "Se 0.89 -3.75 -1.42", "Pt 2.75 1.56 -0.01", "Se 4.60 0.52 1.31", "Se 2.78 -0.54 -1.36", "Se 2.73 3.70 1.31", "Se 1.09 2.76 -1.50", "Pt 4.61 -1.60 -0.02", "Se 4.61 -3.72 -1.37", "Se -4.58 -2.64 1.31", "Se -2.87 0.47 1.43", "Se -4.59 -0.53 -1.35", "Pt -0.94 -4.80 -0.05", "Se 0.92 -5.85 1.26", "Pt -2.75 -1.59 -0.03", "Se -0.91 -2.67 1.27", "Se -2.78 -3.73 -1.37"], "top_of_the_path": ["Fe 0.73 -1.69 2.46", "Pt -0.95 1.59 0.01", "Se 0.94 0.54 1.36", "Se -0.95 -0.55 -1.30", "Se -0.93 3.73 1.32", "Se -2.75 2.66 -1.34", "Pt 2.74 -4.80 0.01", "Pt 0.97 -1.55 -0.10", "Se 2.74 -2.65 1.36", "Se 0.90 -3.72 -1.30", "Pt 2.82 1.61 -0.02", "Se 4.64 0.56 1.32", "Se 2.86 -0.47 -1.40", "Se 2.78 3.73 1.31", "Se 0.92 2.65 -1.32", "Pt 4.63 -1.56 0.00", "Se 4.59 -3.71 -1.31", "Se -4.64 -2.66 1.36", "Se -2.77 0.55 1.36", "Se -4.58 -0.54 -1.33", "Pt -0.92 -4.81 0.03", "Se 0.92 -5.87 1.34", "Pt -2.78 -1.59 0.06", "Se -1.11 -2.80 1.55", "Se -2.76 -3.71 -1.28"]}, "notes_on_the_results": {"doubts": ["The finer k-mesh moved r²SCAN+rVV10's barrier from 0.22 to 0.12 eV, so it probably depends on the cell's size too. On that mesh the guest leaves a band partly filled, which at this coverage costs an energy that a lone atom wouldn't pay."]}, "run_times": ["relaxation with r²SCAN+rVV10 in our DFT code (3 atoms): 9 s on 8 vCPUs (AMD EPYC).", "starting structures, relaxed by the learned potential PET-MAD-S 1.6 (48 atoms): 30 s on 4 vCPUs (AMD EPYC).", "r²SCAN+rVV10 relaxations in our DFT code, with searches for lower electronic states, 23 runs (48 to 49 atoms): 60 to 809 s each on 16 vCPUs (AMD EPYC).", "a search for resting places and paths, by the learned potential PET-MAD-S 1.6 (49 atoms): 452 s on 8 vCPUs (AMD EPYC).", "r²SCAN+rVV10 climbing elastic band in our DFT code, with a search for lower electronic states at its top, 12 runs (49 atoms): 1,073 to 4,070 s each on 16 vCPUs (AMD EPYC, Intel Xeon).", "single points in our DFT code, with searches for lower electronic states, by r²SCAN+rVV10, rev-vdW-DF2, RPBE, 5 runs (1 to 49 atoms): 315 to 1,326 s each on 16 vCPUs (AMD EPYC).", "HSE06+rVV10 single point in our DFT code, started from r²SCAN+rVV10's, with searches for lower electronic states, 4 runs (1 to 49 atoms): 14 to 69 s each on one H200.", "single points in our DFT code, with searches for lower electronic states, by r²SCAN+rVV10 (48 atoms): 210 s on 16 vCPUs (AMD EPYC).", "HSE06+rVV10 single point in our DFT code, started from r²SCAN+rVV10's, with searches for lower electronic states (48 atoms): 31 s on one H100.", "r²SCAN+rVV10 relaxation of the solid metal in our DFT code (1 atoms): 21 s on 8 vCPUs (AMD EPYC)."]}